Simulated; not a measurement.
{"formula": "Bi2Te", "space_group": "P-3m1", "property": "Raman spectrum", "method": {"name": "harmonic modes at Γ, from force constants by displacements in r²SCAN+rVV10", "program": "The DFT code, with our own scripts for the modes and their symmetries", "known_error": "In our tests on 8 metals, half of 23 measured Raman lines were met within 2.1%, but three were 13 to 15% off."}, "notes": ["Only a few kinds of bond are examined in naming a mode's motion, so it may also stretch others.", "The lines' areas aren't calculated.", "The k-points can move a metal's low modes far: in our tests a denser mesh raised one by half in one metal, and made a large imaginary one real in another.", "The vibrations are calculated without spin–orbit coupling, which can shift them with such heavy atoms."], "caution": "Some of these results are doubtful; see the notes after them.", "structure": {"cell": {"a": 4.466, "c": 18.233}, "sites": [["Bi", "2c", 0, 0, 0.3412], ["Bi", "2d", "1/3", "2/3", 0.1091], ["Bi", "2d", "1/3", "2/3", 0.4308], ["Te", "1a", 0, 0, 0], ["Te", "2d", "1/3", "2/3", 0.7984]], "relaxed_in": "r²SCAN+rVV10", "starting_structure": "a calculated one from the Alexandria database"}, "values": {"lines_allowed_by_symmetry": 8, "strongest_line_cm-1": null, "strongest_line_percent_of_area": null, "strongest_line_efficiency_1e-9_per_cm_per_sr": null, "total_efficiency_1e-9_per_cm_per_sr": null, "lines": [{"frequency_cm-1": 27, "symmetry": "Eg", "kinetic_energy_and_motion": "Bi 96%"}, {"frequency_cm-1": 39, "symmetry": "A1g", "kinetic_energy_and_motion": "Bi 95%; stretches Bi–Bi"}, {"frequency_cm-1": 40, "symmetry": "Eg", "kinetic_energy_and_motion": "Bi 74%, Te 26%"}, {"frequency_cm-1": 60, "symmetry": "A1g", "kinetic_energy_and_motion": "Bi 59%, Te 41%"}, {"frequency_cm-1": 97, "symmetry": "Eg", "kinetic_energy_and_motion": "Te 56%, Bi 44%; stretches Bi–Te"}, {"frequency_cm-1": 106, "symmetry": "Eg", "kinetic_energy_and_motion": "Bi 85%; stretches Bi–Bi"}, {"frequency_cm-1": 123, "symmetry": "A1g", "kinetic_energy_and_motion": "Bi 97%; stretches Bi–Bi"}, {"frequency_cm-1": 137, "symmetry": "A1g", "kinetic_energy_and_motion": "Te 52%, Bi 48%; stretches Bi–Te"}], "optical_modes_by_where_symmetry_allows_them": {"Raman": "4A1g + 4Eg", "infrared": "4A2u + 4Eu"}}, "ground_state": {"method": "r²SCAN+rVV10", "program": "dft", "energy_above_hull_meV_per_atom": 5, "magnetic_order": "none"}, "notes_on_the_results": {"notes": ["In r²SCAN+rVV10 the crystal has no gap, so any laser would be in resonance.", "A separate calculation of its harmonic spectrum, by frozen waves, found no imaginary mode at its own wavevectors.", "The remaining notes are on the crystal's structure and ground state.", "The ground state's bands, in r²SCAN+rVV10, touch or overlap only slightly, and that functional can close a real gap."]}, "run_times": {"this_property": ["r²SCAN+rVV10 finite-difference Γ-point phonons with their ground state (9 atoms, 363 k-points): 10 min on 16 vCPUs (Intel Xeon)."]}}